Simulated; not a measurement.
{"molecule": "TiCl4(PMe3)", "what": "How tetrachloro(trimethylphosphine)titanium ionises, takes up an electron and breaks into ions, in the gas", "formula": "C3H9Cl4PTi", "ligands": {"PMe3": "trimethylphosphine"}, "about": "Each species is calculated as one molecule in vacuum, in its lowest form found. Molecules are chosen to fill series, and some have never been made.", "series": ["The ions of MCl4(PMe3), in the gas", "The ions of TiCl4L (L neutral), in the gas", "Ions by the loss of Cl from MCl4(PMe3), in the gas", "Ions by the loss of Cl from TiCl4L (L neutral), in the gas", "Ions by the loss of PMe3 from MCl4(PMe3), in the gas", "Ions by the loss of L from TiCl4L (L neutral), in the gas"], "method": {"program": "PySCF 2.15.1, with density fitting. Our own code converges most of its orbitals, by direct minimisation, moves the atoms, and does some of its sums in a faster order.", "structures": "Relaxed in ωB97X-D3(BJ) and def2-TZVP (def2-SVP on C and H past 12 atoms), with core potentials beyond Kr, and with diffuse s and p functions for an anion. Differences of its forces gave the harmonic vibrations. Hirshfeld's charges and spins rest on spherical, spin-restricted Hartree–Fock atoms in their ground configurations, with fractional fillings.", "search": "A neutral's shapes, conformers and spins were searched with the learned potential OrbMol-v2, and then with DFT. Each ion was relaxed in its likely spins, first in def2-SVP, from the neutral's structure, from forms that the potential proposed and, with up to 8 atoms, from stretched and bent ones. It's the lowest form that any start reached, even if its bonds changed. Other isomers weren't searched for, and may lie lower.", "energies": "Differences of single points on those structures, with all electrons and scalar relativity (X2C), in x2c-TZVPPall with diffuse s, p and d functions (on H, x2c-TZVPall with a diffuse s). Each electronic state is the lowest found in ωB97X-D3(BJ), and the other methods start from it. Open shells are unrestricted, and so is a singlet where that was found to lower it. The main method is ωB97M-V, whose VV10 term is added after convergence, and B2GP-PLYP is a double hybrid. Each species has the spin that is lowest in ωB97M-V, unless all three other functionals put another lower. PBE0, and r²SCAN more so, tend to spread a hole or an extra electron too widely, which makes such ions too stable. An anion counts only if it holds its electron, in ωB97M-V and at its own structure, since the energy of one that doesn't depends on the basis.", "shared_terms": "Every method's value includes the same spin–orbit shift, from two-component X2C with Boettger's screening, in a split-valence basis, with 30% exact and 70% non-collinear Slater exchange, whose spin part is scaled where a transition metal's spin would otherwise change. In tests that scaling itself lowered a state by up to 0.14 eV (2% of an ionisation energy), and which states had it isn't recorded. The shift can also miss much of a degenerate level's lowering, which matters most in small radicals of heavy metals. Adiabatic values and thresholds are for 0 K, with the same unscaled zero-point energies. Vertical ones have none. An affinity is positive where the anion lies below the neutral.", "neutrals_whose_search_was_refined_in_PBE0-D3(BJ)_in_dft": ["TiCl4(PMe3)", "TiCl4", "PMe3"]}, "checks_against_measurements": ["On 24 measured vertical ionisation energies of transition metals' compounds (d⁰ and d¹⁰ halides and oxides, metallocenes and two carbonyls), ωB97M-V is off by a mean of 0.22 eV (2.3%), which passes the limit of 5% that was set beforehand, as do its trends. It had no case like this one, so this counts as unchecked.", "On 23 measured adiabatic ionisation energies of transition metals' compounds (small oxides, carbonyls, Cp compounds and three monofluorides), ωB97M-V is off by a mean of 0.22 eV (2.9%), which passes the limit of 5% that was set beforehand, as do its trends. It had no case like this one, so this counts as unchecked.", "On 36 measured adiabatic electron affinities of transition metals' compounds (mostly oxides and carbonyls, with only two halides), ωB97M-V is off by a mean of 0.20 eV (9.8%), which passes the limit of 12% that was set beforehand, as do its trends. It had no case like this one, so this counts as unchecked.", "On 14 measured vertical detachment energies (two thirds of them of metal halides' closed-shell anions), ωB97M-V is off by a mean of 0.13 eV (2.7%), but that is too few to judge. It gave no value for 1 more. Its mean signed error is -2.0%, and its largest is 0.22 eV. Its differences between related molecules are 17% off, and 5 of the 5 that are clearly not zero have the right sign. The other methods' mean errors are PBE0-D3(BJ) 11.1% on 14, r²SCAN-D4 15.0% on 14, B2GP-PLYP-D3(BJ) 5.4% on 14, CCSD(T) 1.2% on 14.", "On 16 measured thresholds of dissociative ionisation (of halomethanes, three hydrides and three carbonyls), ωB97M-V is off by a mean of 0.25 eV (2.1%), which passes the limit of 3% that was set beforehand, as do its trends. It had no case like this one, so this counts as unchecked.", "Vertical affinities and the other thresholds have no check of their own."], "check_of_the_search": "120 of these molecules, of up to 25 atoms, were drawn at random and calculated again from other starts, with twice the search. Of 63 main-group ones, 59 kept their ionisation energies and adiabatic affinity within 0.05 eV (about 0.5% of an ionisation energy), and in 1 a value changed by over 0.2 eV or only one search found the ion. Of 57 with a transition metal, 54 kept their ionisation energies and adiabatic affinity within 0.05 eV (about 0.5% of an ionisation energy), and in none a value changed by over 0.2 eV or only one search found the ion.", "check_in_a_second_code": "Psi4 1.11 repeated ωB97M-V's single points for 56 small molecules drawn at random, from its own first guess and with no search for the electronic state. Of 99 adiabatic ionisation energies and affinities, 88 agree within 0.02 eV (about 0.2% of an ionisation energy, or 1% of an affinity), and 9 differ by over 0.1 eV. In 8 of those Psi4's total energies are the higher, as they would be if it stopped in a higher state. The median difference is 0.3 meV. ", "doubts": ["For 53 smaller compounds of Ti(IV), ωB97M-V's adiabatic affinities were a median 0.24 eV (14%) above CCSD(T)'s, its covalent bond energies 0.31 eV (8%) below, and its thresholds of attachment 0.37 eV (15%) below. The double hybrid's medians were within about 0.1 eV.", "Some of these results are doubtful; see the notes after them."], "ionisation": {"vertical_ionisation_energy": {"eV": {"ωB97M-V": 9.24, "PBE0-D3(BJ)": 8.98, "r²SCAN-D4": 8.78, "B2GP-PLYP-D3(BJ)": 9.09}, "agreement": "They agree on its sign, and span 0.46 eV (5% of ωB97M-V's).", "of_which_eV": {"spin–orbit": 0.0}}, "adiabatic_ionisation_energy": {"eV": {"ωB97M-V": 8.28, "PBE0-D3(BJ)": 8.16, "r²SCAN-D4": 8.02, "B2GP-PLYP-D3(BJ)": 8.25}, "agreement": "They agree on its sign, and span 0.26 eV (3% of ωB97M-V's).", "of_which_eV": {"zero-point": -0.04, "spin–orbit": 0.0}}, "the_ion's_relaxation_from_the_neutral's_structure_in_ωB97M-V_eV": -0.92, "the_orbital_that_is_emptied_in_ωB97M-V": {"percent_on": {"Cl 3p": 38, "P 3p": 35, "C 2p": 7, "Ti 3d": 7, "P 3s": 6, "H 1s": 5}, "rms_radius_Å": 2.4, "without_that_electron_it_is_a": "doublet"}}, "attachment": {"vertical_electron_affinity": {"eV": {"ωB97M-V": 2.27, "PBE0-D3(BJ)": 2.01, "r²SCAN-D4": 1.64, "B2GP-PLYP-D3(BJ)": 1.82}, "agreement": "They agree on its sign, and span 0.63 eV (28% of ωB97M-V's).", "of_which_eV": {"spin–orbit": 0.0}}, "adiabatic_electron_affinity": {"eV": {"ωB97M-V": 2.81, "PBE0-D3(BJ)": 2.49, "r²SCAN-D4": 2.15, "B2GP-PLYP-D3(BJ)": 2.31}, "agreement": "They agree on its sign, and span 0.66 eV (23% of ωB97M-V's).", "of_which_eV": {"zero-point": 0.04, "spin–orbit": 0.0}}, "anion's_vertical_detachment_energy": {"eV": {"ωB97M-V": 3.16, "PBE0-D3(BJ)": 2.84, "r²SCAN-D4": 2.4, "B2GP-PLYP-D3(BJ)": 2.64}, "agreement": "They agree on its sign, and span 0.76 eV (24% of ωB97M-V's).", "of_which_eV": {"spin–orbit": 0.0}}, "the_ion's_relaxation_from_the_neutral's_structure_in_ωB97M-V_eV": -0.5, "the_extra_electron's_orbital_in_the_relaxed_anion_in_ωB97M-V": {"percent_on": {"Ti 3d": 77, "Cl 3p": 16, "beyond the free atoms' filled and partly filled shells": 7}, "rms_radius_Å": 1.3, "without_that_electron_it_is_a": "singlet"}}, "breaking": {"a_threshold_is": "The least energy that an electron has to bring, for two parts at rest in their lowest forms. An ion can appear later than that, since no barrier or rate of breaking is calculated, and attachment happens only at the molecule's resonances, which aren't calculated either. A negative threshold means that the step gives out energy. To break a bond into neutrals or an ion pair, an electron usually has to excite the molecule first, which can take several eV more than the energy given. Only the breaks that are listed were calculated, and another, such as one within a ligand or the loss of H2 or HX, may need less.", "breaks": [{"parts": [{"species": "TiCl3(PMe3)", "name": "trichloro(trimethylphosphine)titanium", "spins": {"TiCl3(PMe3)": "doublet", "TiCl3(PMe3)⁺": "singlet", "TiCl3(PMe3)⁻": "triplet"}, "in_ωB97M-V_eV": {"adiabatic ionisation energy": 7.11, "adiabatic electron affinity": 1.66}}, {"species": "Cl", "name": "chlorine atom", "spins": {"Cl": "doublet", "Cl⁺": "triplet", "Cl⁻": "singlet"}, "in_ωB97M-V_eV": {"adiabatic ionisation energy": 12.99, "adiabatic electron affinity": 3.59}}], "thresholds": [{"bond dissociation energy at 0 K": "TiCl4(PMe3) → TiCl3(PMe3) + Cl", "eV": {"ωB97M-V": 3.02, "PBE0-D3(BJ)": 3.22, "r²SCAN-D4": 3.58, "B2GP-PLYP-D3(BJ)": 3.44}, "agreement": "They agree on its sign, and span 0.56 eV (19% of ωB97M-V's).", "of_which_eV": {"zero-point": -0.07, "spin–orbit": -0.04}}, {"dissociative ionisation": "e⁻ + TiCl4(PMe3) → TiCl3(PMe3)⁺ + Cl + 2 e⁻", "eV": {"ωB97M-V": 10.13, "PBE0-D3(BJ)": 10.09, "r²SCAN-D4": 10.14, "B2GP-PLYP-D3(BJ)": 10.09}, "agreement": "They agree on its sign, and span 0.05 eV (0% of ωB97M-V's).", "of_which_eV": {"zero-point": -0.03, "spin–orbit": -0.04}, "dissociation_energy_of_TiCl4(PMe3)⁺_into_these_in_ωB97M-V_eV": 1.84}, {"dissociative ionisation": "e⁻ + TiCl4(PMe3) → TiCl3(PMe3) + Cl⁺ + 2 e⁻", "eV": {"ωB97M-V": 16.0, "PBE0-D3(BJ)": 16.19, "r²SCAN-D4": 16.61, "B2GP-PLYP-D3(BJ)": 16.32}, "agreement": "They agree on its sign, and span 0.61 eV (4% of ωB97M-V's).", "of_which_eV": {"zero-point": -0.07, "spin–orbit": -0.01}, "dissociation_energy_of_TiCl4(PMe3)⁺_into_these_in_ωB97M-V_eV": 7.72}, {"dissociative attachment": "e⁻ + TiCl4(PMe3) → TiCl3(PMe3)⁻ + Cl", "eV": {"ωB97M-V": 1.36, "PBE0-D3(BJ)": 1.72, "r²SCAN-D4": 2.15, "B2GP-PLYP-D3(BJ)": 2.02}, "agreement": "They agree on its sign, and span 0.79 eV (58% of ωB97M-V's).", "of_which_eV": {"zero-point": -0.1, "spin–orbit": -0.04}, "dissociation_energy_of_TiCl4(PMe3)⁻_into_these_in_ωB97M-V_eV": 4.17}, {"dissociative attachment": "e⁻ + TiCl4(PMe3) → TiCl3(PMe3) + Cl⁻", "eV": {"ωB97M-V": -0.57, "PBE0-D3(BJ)": -0.3, "r²SCAN-D4": 0.01, "B2GP-PLYP-D3(BJ)": -0.07}, "agreement": "They leave its sign open, as one is within 0.05 eV of zero, and span 0.58 eV (102% of ωB97M-V's).", "of_which_eV": {"zero-point": -0.07, "spin–orbit": 0.0}, "dissociation_energy_of_TiCl4(PMe3)⁻_into_these_in_ωB97M-V_eV": 2.24}, {"ion pair": "e⁻ + TiCl4(PMe3) → TiCl3(PMe3)⁺ + Cl⁻ + e⁻", "eV": {"ωB97M-V": 6.54, "PBE0-D3(BJ)": 6.57, "r²SCAN-D4": 6.57, "B2GP-PLYP-D3(BJ)": 6.58}, "agreement": "They agree on its sign, and span 0.04 eV (1% of ωB97M-V's).", "of_which_eV": {"zero-point": -0.03, "spin–orbit": 0.0}}]}, {"parts": [{"species": "TiCl4", "name": "titanium tetrachloride", "spins": {"TiCl4": "singlet", "TiCl4⁺": "doublet", "TiCl4⁻": "doublet"}, "in_ωB97M-V_eV": {"adiabatic ionisation energy": 11.32, "adiabatic electron affinity": 3.11}}, {"species": "PMe3", "name": "trimethylphosphine", "spins": {"PMe3": "singlet", "PMe3⁺": "doublet"}, "in_ωB97M-V_eV": {"adiabatic ionisation energy": 7.79}, "notes": ["No form of PMe3⁻ was found that holds its electron and lies less than 1 eV above PMe3, in ωB97X-D3(BJ) and without zero-point energy."]}], "thresholds": [{"bond dissociation energy at 0 K": "TiCl4(PMe3) → TiCl4 + PMe3", "eV": {"ωB97M-V": 0.82, "PBE0-D3(BJ)": 0.95, "r²SCAN-D4": 0.83, "B2GP-PLYP-D3(BJ)": 0.96}, "agreement": "They agree on its sign, and span 0.14 eV (17% of ωB97M-V's).", "of_which_eV": {"zero-point": -0.06, "spin–orbit": 0.0}}, {"dissociative ionisation": "e⁻ + TiCl4(PMe3) → TiCl4⁺ + PMe3 + 2 e⁻", "eV": {"ωB97M-V": 12.14, "PBE0-D3(BJ)": 12.1, "r²SCAN-D4": 11.94, "B2GP-PLYP-D3(BJ)": 12.25}, "agreement": "They agree on its sign, and span 0.31 eV (3% of ωB97M-V's).", "of_which_eV": {"zero-point": -0.07, "spin–orbit": 0.0}, "dissociation_energy_of_TiCl4(PMe3)⁺_into_these_in_ωB97M-V_eV": 3.86}, {"dissociative ionisation": "e⁻ + TiCl4(PMe3) → TiCl4 + PMe3⁺ + 2 e⁻", "eV": {"ωB97M-V": 8.62, "PBE0-D3(BJ)": 8.53, "r²SCAN-D4": 8.34, "B2GP-PLYP-D3(BJ)": 8.64}, "agreement": "They agree on its sign, and span 0.30 eV (3% of ωB97M-V's).", "of_which_eV": {"zero-point": -0.07, "spin–orbit": 0.0}, "dissociation_energy_of_TiCl4(PMe3)⁺_into_these_in_ωB97M-V_eV": 0.33}, {"dissociative attachment": "e⁻ + TiCl4(PMe3) → TiCl4⁻ + PMe3", "eV": {"ωB97M-V": -2.28, "PBE0-D3(BJ)": -1.88, "r²SCAN-D4": -1.62, "B2GP-PLYP-D3(BJ)": -1.68}, "agreement": "They agree on its sign, and span 0.66 eV (29% of ωB97M-V's).", "of_which_eV": {"zero-point": -0.1, "spin–orbit": 0.0}, "dissociation_energy_of_TiCl4(PMe3)⁻_into_these_in_ωB97M-V_eV": 0.53}, {"ion pair": "e⁻ + TiCl4(PMe3) → TiCl4⁻ + PMe3⁺ + e⁻", "eV": {"ωB97M-V": 5.51, "PBE0-D3(BJ)": 5.69, "r²SCAN-D4": 5.9, "B2GP-PLYP-D3(BJ)": 6.0}, "agreement": "They agree on its sign, and span 0.49 eV (9% of ωB97M-V's).", "of_which_eV": {"zero-point": -0.11, "spin–orbit": 0.0}}]}], "notes": ["In ωB97M-V the lowest dissociative ionisation here is e⁻ + TiCl4(PMe3) → TiCl4 + PMe3⁺ + 2 e⁻, at 8.62 eV. It's the lowest in the other methods too.", "In ωB97M-V the lowest dissociative attachment here is e⁻ + TiCl4(PMe3) → TiCl4⁻ + PMe3, at -2.28 eV. It's the lowest in the other methods too."]}, "structures": [{"species": "TiCl4(PMe3)", "spin": "singlet", "in_ωB97X-D3(BJ)": {"parts": [{"part": "Ti", "count": 1, "Hirshfeld_charge_e": 0.33}, {"part": "Cl", "count": 3, "distances_Å": {"Ti–Cl": 2.213}, "Hirshfeld_charge_e": -0.15}, {"part": "Cl", "count": 1, "distances_Å": {"Ti–Cl": 2.217}, "Hirshfeld_charge_e": -0.19}, {"part": "PMe3", "count": 1, "distances_Å": {"Ti–P": 2.555}, "Hirshfeld_charge_e": 0.3}], "angles_degrees": {"Cl–Ti–Cl": [98, 99, 118], "Cl–Ti–P": [81, 82, 179]}, "zero_point_energy_eV": 3.312, "atoms_Å": "Ti 0.000 0.000 0.000; Cl -0.845 0.698 -1.923; Cl -1.771 -1.102 0.753; Cl 1.429 -1.689 -0.048; Cl 0.204 1.473 1.637; C 1.752 3.009 -1.198; P 2.047 1.250 -0.881; C 3.468 1.217 0.243; C 2.684 0.598 -2.448; H 0.945 3.111 -1.937; H 1.435 3.494 -0.265; H 2.662 3.498 -1.577; H 3.758 0.173 0.426; H 4.320 1.767 -0.183; H 3.178 1.672 1.201; H 2.959 -0.457 -2.313; H 1.893 0.659 -3.209; H 3.562 1.169 -2.784"}}, {"species": "TiCl4(PMe3)⁺", "spin": "doublet", "⟨S²⟩_in_ωB97M-V": 0.75, "starts_relaxed": {"by the learned potential": 22, "by DFT": 3}, "in_ωB97X-D3(BJ)": {"parts": [{"part": "Ti", "count": 1, "Hirshfeld_charge_e": 0.41, "Hirshfeld_spin": 0.02}, {"part": "Cl", "count": 3, "distances_Å": {"Ti–Cl": 2.172}, "Hirshfeld_charge_e": -0.07, "Hirshfeld_spin": 0.05}, {"part": "Cl", "count": 1, "distances_Å": {"Ti–Cl": 2.123}, "Hirshfeld_charge_e": -0.02, "Hirshfeld_spin": 0.0}, {"part": "PMe3", "count": 1, "distances_Å": {"Ti–P": 3.299}, "Hirshfeld_charge_e": 0.83, "Hirshfeld_spin": 0.84}], "angles_degrees": {"Cl–Ti–Cl": [109, 110], "Cl–Ti–P": [70, 180]}, "zero_point_energy_eV": 3.276, "atoms_Å": "Ti 0.000 0.000 0.000; Cl -0.507 0.829 -1.943; Cl -1.667 -1.055 0.784; Cl 1.688 -1.350 -0.213; Cl 0.549 1.615 1.344; C 2.088 3.327 -1.474; P 2.593 1.630 -1.225; C 3.917 1.510 -0.029; C 3.035 0.845 -2.771; H 1.246 3.364 -2.179; H 1.786 3.769 -0.514; H 2.941 3.892 -1.888; H 4.179 0.455 0.130; H 4.794 2.054 -0.418; H 3.599 1.959 0.922; H 3.296 -0.207 -2.591; H 2.189 0.901 -3.470; H 3.903 1.373 -3.198"}}, {"species": "TiCl4(PMe3)⁻", "spin": "doublet", "⟨S²⟩_in_ωB97M-V": 0.75, "starts_relaxed": {"by the learned potential": 22, "by DFT": 3}, "in_ωB97X-D3(BJ)": {"parts": [{"part": "Ti", "count": 1, "Hirshfeld_charge_e": 0.2, "Hirshfeld_spin": 0.89}, {"part": "Cl", "count": 3, "distances_Å": {"Ti–Cl": 2.333}, "Hirshfeld_charge_e": -0.3, "Hirshfeld_spin": 0.03}, {"part": "Cl", "count": 1, "distances_Å": {"Ti–Cl": 2.329}, "Hirshfeld_charge_e": -0.37, "Hirshfeld_spin": 0.03}, {"part": "PMe3", "count": 1, "distances_Å": {"Ti–P": 2.571}, "Hirshfeld_charge_e": 0.07, "Hirshfeld_spin": 0.02}], "angles_degrees": {"Cl–Ti–Cl": [96, 101, 110, 121, 122], "Cl–Ti–P": [80, 81, 82, 176]}, "zero_point_energy_eV": 3.271, "atoms_Å": "Ti 0.000 0.000 0.000; Cl -0.930 0.850 -1.963; Cl -1.774 -1.284 0.794; Cl 1.561 -1.736 -0.038; Cl 0.110 1.662 1.633; C 1.814 3.035 -1.223; P 2.057 1.261 -0.887; C 3.510 1.257 0.211; C 2.722 0.639 -2.464; H 1.003 3.138 -1.958; H 1.496 3.522 -0.290; H 2.732 3.511 -1.604; H 3.804 0.214 0.395; H 4.357 1.816 -0.219; H 3.215 1.707 1.171; H 2.998 -0.417 -2.331; H 1.922 0.695 -3.217; H 3.596 1.217 -2.803"}}], "notes_on_the_results": {"doubts": ["ωB97M-V lies 0.40 eV outside the other functionals' range for e⁻ + TiCl4(PMe3) → TiCl4⁻ + PMe3 (and over 0.3 eV for the anion's vertical detachment energy, the adiabatic electron affinity and 1 more threshold), so the main value is unsure. In smaller compounds of transition metals where it did so, CCSD(T) usually lay towards the others."]}, "run_times": ["ωB97X-D3(BJ) relaxations of a neutral species, with its vibrations, and its single points in four functionals and with spin–orbit coupling, and its ions at that structure, its Hartree–Fock orbitals and its dipole in small fields, in PySCF, 2 runs (17 to 18 atoms): 2,166 to 2,845 s each on 8 vCPUs (AMD EPYC).", "search over the ions' shapes, conformers and spins, with the learned potential OrbMol-v2, 4 runs (5 to 18 atoms): 18 to 49 s each on 4 vCPUs (AMD EPYC).", "ωB97X-D3(BJ) relaxations of a cation, with its vibrations, and its single points in four functionals and with spin–orbit coupling, in PySCF, 2 runs (17 to 18 atoms): 1,057 to 2,601 s each on 8 vCPUs (AMD EPYC).", "ωB97X-D3(BJ) relaxations of an anion, with its vibrations, and its single points in four functionals and with spin–orbit coupling, in PySCF, 2 runs (17 to 18 atoms): 3,418 to 3,547 s each on 8 vCPUs (AMD EPYC, Intel Xeon).", "search over shapes, conformers and spins, with the learned potential OrbMol-v2 (17 atoms): 44 s on 4 vCPUs (AMD EPYC).", "ωB97X-D3(BJ) relaxations of a neutral species, with its vibrations, and its single points in four functionals and with spin–orbit coupling, and its ions at that structure, its Hartree–Fock orbitals and its dipole in small fields, in PySCF, 3 runs (1 to 13 atoms): 20 to 949 s each on 4 vCPUs (AMD EPYC).", "ωB97X-D3(BJ) relaxations of a cation, with its vibrations, and its single points in four functionals and with spin–orbit coupling, in PySCF, 3 runs (1 to 13 atoms): 14 to 851 s each on 4 vCPUs (AMD EPYC).", "ωB97X-D3(BJ) relaxations of an anion, with its vibrations, and its single points in four functionals and with spin–orbit coupling, in PySCF, 2 runs (1 to 5 atoms): 13 to 636 s each on 4 vCPUs (AMD EPYC).", "ωB97X-D3(BJ) relaxations of an anion, in PySCF (13 atoms): 48 s on 4 vCPUs (AMD EPYC)."]}